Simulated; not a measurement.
{"step": "Pt(C2H5)F5* + H* → PtF5* + C2H6*", "face": "Pt(111)", "about": "Part of a network of reactions for the thermal atomic layer deposition of Pt on itself. The slab was cut from the crystal at rev-vdW-DF2's lattice (a = 3.954 Å), and is 6.8 Å thick, with its lowest 50% of atoms held. In rev-vdW-DF2's tests of this slab with Cl, CO and an adatom, a finer k-mesh than the energies' moved an energy of adsorption by up to 0.02 eV (1.5%), a wider cell (where the site was the same) by 0.03 eV (1.7%), and more held layers by 0.04 eV (2.7%), where the percentages are of those energies' mean size.", "method": "Plane-wave PAW DFT in our DFT code. rev-vdW-DF2 made the structures and vibrations, from starts that learned potentials proposed, and r²SCAN+rVV10, optB88-vdW and RPBE are single points on those structures. optB88-vdW is close kin to rev-vdW-DF2, so their agreement shows little, and RPBE has no dispersion, so it binds large fragments too weakly. A star marks what is adsorbed. Each fragment is alone in its cell on a clean face, where a film that grows is crowded and rough. Energies are electronic, with no zero-point energy unless they say so. The slab is Pt76, with its lowest 38 atoms held, in a cell of 1.29 nm² by 27.5 Å, with a dipole correction. Its k-mesh is 2×2 shifted for structures and 3×3 shifted for energies, which are extrapolated from a Gaussian smearing of 0.2 eV. Each energy had a search for lower electronic states. rev-vdW-DF2's also tested for a magnet, and the other methods have spin only where it found one. Wavenumbers are with the slab held still, so by the reduced mass the stretch of a bond to one of its atoms is too low, by up to about half where that atom is much the lighter. Reactants and products are each at their lowest found, and apart, from runs that aren't among those timed here. Atoms count as bonded within 1.22 times the sum of their covalent radii plus 0.1 Å, and hollows of different stacking aren't told apart.", "search": "The learned potential PET-MAD began 18 scans and 40 guesses with the bonds half made, and refined the lowest, which it also tried at 24 other places. Another learned potential climbed from 32 copies of the lowest tops. DFT tried 1 of the lowest paths, and a lower one may exist. Moves between sites and conformers are taken to be faster than the step. One calculator jumped between all these structures, which is the likely cause of any warning on its trajectory's energy.", "known_errors": ["Against 15 barriers of small molecules on Ru, Rh, Ir and NiAl, derived from measurements (three are those of functionals that match molecular beams, one of them RPBE), the mean absolute error was 0.41 eV (46% of the mean size) in rev-vdW-DF2, 0.50 (55%) in r²SCAN+rVV10, 0.35 (39%) in optB88-vdW and 0.16 (18%) in RPBE. On average rev-vdW-DF2 put the 7 from the gas 0.56 eV (77%) too low, the 5 splittings on the surface 0.29 eV (31%) too low and the 3 recombinations 0.28 eV (22%) too high. In rev-vdW-DF2, 29 differences between them of over 0.2 eV (0.87 on average) were 58% off, and 86% had the right sign. So rev-vdW-DF2 missed our pass mark (0.2 eV and 25%, with differences under 50% off and 85% right in sign). RPBE met it. Trends between faces are barely tested. No measured case had a halogen, a precursor or a large ligand, or was on Mo or a silicide.", "In all 26 whole reactions that were checked against tabulated enthalpies (of metal halides, carbonyls and RuO₄), all four methods put the way from the gaseous precursor to the film too far uphill, by a mean 1.6 to 1.9 eV a molecule (47% to 57% of the mean size). Their spread doesn't show this error, and how it's shared among the steps is unknown.", "A random 162 steps were searched again on PET-MAD alone, about three times as hard and from another seed. In rev-vdW-DF2 its top was over 0.1 eV lower (about 14% of a typical barrier) in 24, and that much higher in 11. Only 10 of the lower ones were converged saddles that lead to the products, and those were at most 0.5 eV lower.", "As a test of the program alone, VASP made r²SCAN+rVV10 single points on the same structures for 1099 steps of smaller fragments without spin. Its barriers differed from our DFT code's by a mean 0.004 eV (0.6% of their mean size), and by at most 0.03."], "outcome": "On the lowest proposed path DFT couldn't converge this step's saddle, so the barrier is only an estimate, which may be too high or too low. The top is no stationary point: DFT relaxed it with its reacting coordinates held where PET-MAD's path was highest, and with springs on any other bond within the adsorbate that was about to part. ", "reaction_energy_eV": {"rev-vdW-DF2": 0.35, "r²SCAN+rVV10": 0.45, "optB88-vdW": 0.29, "RPBE": 0.33, "range": "0.16 eV, 45% of their mean size (0.16 eV without RPBE)", "signs": "agree"}, "in_rev-vdW-DF2": {"apart": {"Pt(C2H5)F5*": "F to 1 Pt (×3)", "H*": "H to 3 Pt", "PtF5*": "Pt to 1 Pt; F to 1 Pt (×2)", "C2H6*": "no bond to the slab"}, "at_the_top": {"bonds_to_the_slab_Å": {"F11–Pt(s)": [2.12], "F12–Pt(s)": [2.12], "F13–Pt(s)": [2.11], "H14–Pt(s)": [1.78]}, "own_bonds_Å": {"Pt1–C2": 2.35, "C2–C5": 1.5, "Pt1–F9": 1.92, "Pt1–F10": 1.92, "Pt1–F11": 2.03, "Pt1–F12": 2.03, "Pt1–F13": 2.25, "C2–H14": 1.38}, "bader_charge_e": -0.88, "bader_charges_e": {"Pt1": 1.52, "C2": -0.19, "C5": 0.04, "F9": -0.53, "F10": -0.53, "F11": -0.57, "F12": -0.57, "F13": -0.56}, "work_function_eV": {"clean": 5.95, "with_it": 6.72}, "d_band_centre_of_the_bonded_atoms_when_clean_eV": -2.18, "largest_move_of_a_slab_atom_Å": 0.17, "wavenumbers_cm-1": "814i 30 35 44 60 64 86 89 130 133 135 180 209 213 225 239 250 268 303 336 357 441 447 486 592 595 849 857 1017 1057 1140 1181 1267 1326 1354 1423 1435 2919 2948 3010 3039 3072"}}, "run_times": ["a search for a fragment's poses with the learned potential PET-MAD (89 atoms): 722 s on 16 vCPUs (AMD EPYC).", "a search for a step's saddles with the learned potential PET-MAD (90 atoms): 2,351 s on 16 vCPUs (AMD EPYC).", "rev-vdW-DF2 search for a saddle and its ends in our DFT code, with the learned potential PET-MAD choosing the steps (90 atoms): 3,251 s on 16 vCPUs (AMD EPYC).", "rev-vdW-DF2 relaxation of a slab in our DFT code (76 atoms): 85 s on 16 vCPUs (Intel Xeon).", "rev-vdW-DF2 single point on a slab in our DFT code, with a search for lower electronic states, 3 runs (76 to 90 atoms): 122 to 1,345 s each on 16 vCPUs (AMD EPYC, Intel Xeon).", "r²SCAN+rVV10 single point on a slab in our DFT code, with a search for lower electronic states, 2 runs (76 to 90 atoms): 477 to 1,555 s each on 16 vCPUs (AMD EPYC, Intel Xeon).", "optB88-vdW single point on a slab in our DFT code, with a search for lower electronic states, 2 runs (76 to 90 atoms): 120 to 224 s each on 16 vCPUs (AMD EPYC, Intel Xeon).", "RPBE single point on a slab in our DFT code, with a search for lower electronic states, 2 runs (76 to 90 atoms): 125 to 178 s each on 16 vCPUs (Intel Xeon).", "searches for saddles and their ends with a learned potential, and not DFT (90 atoms): 25 s on one shared H100.", "rev-vdW-DF2 force constants of an adsorbate by finite differences in our DFT code, 3 runs (90 atoms): 514 to 1,511 s each on 16 vCPUs (AMD EPYC, Intel Xeon)."]}